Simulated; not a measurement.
{"series": "O K edges: oxygen vacancies in amorphous Ga–Zn oxide (Ga:Zn = 2:1)", "what_changes": "the site", "about": "These values are gathered from the members' own records, and the series may have further members that aren't given here. A pair of members is compared in the methods that have both. The methods disagree on it if two put it in opposite orders, each by more than any stated margin, and it's otherwise too close to tell if one is within that margin. Signs are counted likewise. A percentage is null where the mean size is within the margin. Agreement between methods doesn't show that they're right.", "quantities": [{"quantity": "the edge of the most changed O within 4 Å at charge +2, in eV", "methods_and_checks": ["Plane-wave PAW DFT in VASP 6.6.1, with the potentials In_d, Ga_d_GW, Zn, O and H, at 450 eV, in a periodic amorphous cell of about 72 metal atoms, made self-consistent at the one k-point (¼, ¼, ¼). Each run begins with a rough one in PBEsol, which in a charged cell gives a BRMIX warning, as it starts from neutral atoms. Every run is a single point at a structure that r²SCAN relaxed in our DFT code, in a cell that a learned potential had quenched. A defect's structure is a minimum from a search about one site. It needn't be the lowest there, nor its charge the stable one. The cell has one defect for about 100 O, and a uniform background cancels any charge. Its O are matched to the perfect film's by the least movement, which also names any vacant site, and a distance from the defect is from the nearest of that site and its H. The O K edge is the absorption of X-rays by one O's 1s electron, in the dipole approximation, as the mean of three polarisations. The cell is made self-consistent, without spin, with a whole 1s electron or half of one taken from that O and from the cell, in the meta-GGA r²SCAN or LAK. With that density held, the empty levels are found at four special k-points. A line's energy is its level, plus the cost in total energy of the whole hole in the same functional, plus one constant for each method, which puts crystalline ZnO's highest peak at 537.6 eV, the median of seven published spectra, which span 1.1 eV. Lines are Gaussians, 1 eV wide at half height, and there are no vibrations or excitations of a second electron. Everything is for 528 to 548 eV. The edge is where the cross-section first reaches 0.25 Mb, the mean energy is weighted by it, and a peak is a maximum that stands out by 3% of the highest. An initial-state shift is the depth of r²SCAN's 1s level with no hole, less the mean in the perfect cell. For that, the levels of the half of the atoms that lie furthest from the defect are aligned with the perfect cell's. The O is the hydroxyl's, or at a vacancy the one within 4 Å whose level the vacancy changes most, up or down. It's compared with the O at the same site of the perfect film. A film's spectrum would be the mean over all its O. The initial-state shifts aren't corrected for the charged defect's periodic images or background. In, Ga and Zn count as bonded to O within 2.65, 2.35 and 2.5 Å, and to H within 2.45, 2.2 and 2.25, and H to O within 1.3. At three sites in r²SCAN with a whole hole, a 3×3×3 mesh in place of the four k-points changed the cross-section by 1% on average, and moved the edge and peaks by at most 0.1 eV, though a faint peak can come or go. No larger cell was tried, and no second code has repeated a spectrum. Six measured peaks of crystalline β-Ga₂O₃, In₂O₃ and Mg(OH)₂ were compared with our nearest ones. On the scale that we had fixed beforehand, from the highest peaks of ZnO and MgO, r²SCAN's with a whole hole were 1.0 eV off on average, or 30% of the peaks' spacing, which misses our bar of 15%. That matched different peaks of MgO, so after seeing the spectra we set the scale here on ZnO alone. On it the miss is 0.5 eV (15%) with a whole hole in either functional, which is no fresh test. Half a hole does as well on the oxides, but gives no separate first peak in the hydroxide. The heights weren't checked, and we found no measured spectrum of a film like these or of a defect."], "members": [{"member": "cell 1, site 101, O 106 (Ga2Zn)", "r²SCAN, whole hole": 532.62, "r²SCAN, half a hole": 532.71, "LAK, whole hole": 532.5}, {"member": "cell 1, site 114, O 159 (Ga3)", "note": "Its form leaves a lasting rearrangement of the film.", "r²SCAN, whole hole": 532.05, "r²SCAN, half a hole": 532.09, "LAK, whole hole": 531.92}, {"note": "Its form leaves a lasting rearrangement of the film.", "r²SCAN, whole hole": 532.23, "r²SCAN, half a hole": 532.38, "LAK, whole hole": 532.17}, {"member": "cell 1, site 96, O 118 (Ga2Zn)", "note": "Its form leaves a lasting rearrangement of the film.", "r²SCAN, whole hole": 532.48, "r²SCAN, half a hole": 532.46, "LAK, whole hole": 532.37}, {"member": "cell 2, site 126, O 101 (GaZn3)", "note": "Its form leaves a lasting rearrangement of the film.", "r²SCAN, whole hole": 531.91, "r²SCAN, half a hole": 531.9, "LAK, whole hole": 531.71}, {"member": "cell 2, site 149, O 102 (Ga2Zn2)", "note": "Its form leaves a lasting rearrangement of the film.", "r²SCAN, whole hole": 533.07, "r²SCAN, half a hole": 533.18, "LAK, whole hole": 532.97}, {"member": "cell 2, site 156, O 152 (Ga3)", "r²SCAN, whole hole": 532.95, "r²SCAN, half a hole": 532.96, "LAK, whole hole": 532.87}, {"member": "cell 2, site 87, O 166 (Ga2Zn)", "r²SCAN, whole hole": 532.48, "r²SCAN, half a hole": 532.39, "LAK, whole hole": 532.37}, {"member": "cell 3, site 101, O 95 (Ga2)", "note": "Its form leaves a lasting rearrangement of the film.", "r²SCAN, whole hole": 531.51, "r²SCAN, half a hole": 531.65, "LAK, whole hole": 531.45}, {"member": "cell 3, site 103, O 160 (Ga3Zn)", "r²SCAN, whole hole": 532.92, "r²SCAN, half a hole": 532.99, "LAK, whole hole": 532.75}, {"member": "cell 3, site 167, O 99 (Ga3)", "note": "Its form leaves a lasting rearrangement of the film.", "r²SCAN, whole hole": 532.59, "r²SCAN, half a hole": 532.58, "LAK, whole hole": 532.51}, {"member": "cell 3, site 93, O 104 (Ga2Zn2)", "r²SCAN, whole hole": 532.95, "r²SCAN, half a hole": 532.91, "LAK, whole hole": 532.86}, {"member": "cell 4, site 103, O 138 (Ga2Zn)", "r²SCAN, whole hole": 532.48, "r²SCAN, half a hole": 532.48, "LAK, whole hole": 532.39}, {"member": "cell 4, site 104, O 84 (Ga3)", "note": "Its form lies over another that a wider search found at its site.", "r²SCAN, whole hole": 533.19, "r²SCAN, half a hole": 533.32, "LAK, whole hole": 533.12}, {"member": "cell 4, site 160, O 157 (Ga2Zn)", "r²SCAN, whole hole": 532.78, "r²SCAN, half a hole": 533.0}, {"note": "Its form leaves a lasting rearrangement of the film."}, {"member": "cell 5, site 118, O 96 (Ga3)", "r²SCAN, whole hole": 532.35, "r²SCAN, half a hole": 532.41, "LAK, whole hole": 532.24}, {"member": "cell 5, site 133, O 98 (GaZn3)", "note": "Its form leaves a lasting rearrangement of the film.", "r²SCAN, whole hole": 532.32, "r²SCAN, half a hole": 532.37, "LAK, whole hole": 532.2}, {"member": "cell 5, site 152, O 89 (Ga2Zn)", "note": "Its form leaves a lasting rearrangement of the film.", "r²SCAN, whole hole": 532.92, "r²SCAN, half a hole": 532.94, "LAK, whole hole": 532.83}, {"member": "cell 5, site 164, O 144 (Ga3)", "note": "Its form leaves a lasting rearrangement of the film.", "r²SCAN, whole hole": 532.94, "r²SCAN, half a hole": 532.93, "LAK, whole hole": 532.87}, {"member": "cell 6, site 108, O 166 (GaZn3)", "r²SCAN, whole hole": 532.59, "r²SCAN, half a hole": 532.51, "LAK, whole hole": 532.43}, {"member": "cell 6, site 112, O 126 (Ga2Zn)", "r²SCAN, whole hole": 532.7, "r²SCAN, half a hole": 532.74, "LAK, whole hole": 532.62}, {"member": "cell 6, site 79, O 128 (Ga3)", "note": "Its form leaves a lasting rearrangement of the film. Its form lies over another that a wider search found at its site.", "r²SCAN, whole hole": 532.51, "r²SCAN, half a hole": 532.52, "LAK, whole hole": 532.42}, {"member": "cell 6, site 79, from a later search, O 96 (Ga3)", "r²SCAN, whole hole": 533.09, "r²SCAN, half a hole": 533.15, "LAK, whole hole": 532.97}, {"member": "cell 6, site 94, O 100 (Ga2Zn)", "r²SCAN, whole hole": 532.41, "r²SCAN, half a hole": 532.47, "LAK, whole hole": 532.32}, {"member": "cell 7, site 112, O 87 (Ga2Zn)", "note": "Its form lies over another that a wider search found at its site.", "r²SCAN, whole hole": 532.46, "r²SCAN, half a hole": 532.44, "LAK, whole hole": 532.38}, {"member": "cell 7, site 112, from a later search, O 122 (Ga2Zn)", "note": "Its form leaves a lasting rearrangement of the film.", "r²SCAN, half a hole": 532.78}, {"member": "cell 7, site 136, O 160 (Ga3)", "r²SCAN, whole hole": 532.92, "r²SCAN, half a hole": 533.06}, {"member": "cell 7, site 140, O 137 (Ga2Zn)", "r²SCAN, whole hole": 532.24, "r²SCAN, half a hole": 532.42, "LAK, whole hole": 532.16}, {"member": "cell 7, site 88, O 82 (Ga3Zn)", "note": "Its form leaves a lasting rearrangement of the film.", "r²SCAN, whole hole": 532.99, "r²SCAN, half a hole": 533.1, "LAK, whole hole": 532.89}, {"member": "cell 8, site 138, O 117 (GaZn2)", "note": "Its form leaves a lasting rearrangement of the film.", "r²SCAN, whole hole": 532.19, "r²SCAN, half a hole": 532.25, "LAK, whole hole": 532.1}, {"member": "cell 8, site 148, O 78 (Ga2Zn)", "r²SCAN, whole hole": 532.52, "r²SCAN, half a hole": 532.61, "LAK, whole hole": 532.36}, {"member": "cell 8, site 160, O 108 (Ga3Zn)", "r²SCAN, whole hole": 532.24, "r²SCAN, half a hole": 532.37, "LAK, whole hole": 531.95}, {"member": "cell 8, site 77, O 164 (Ga2Zn)", "r²SCAN, whole hole": 532.75, "r²SCAN, half a hole": 532.73, "LAK, whole hole": 532.54}]}, {"quantity": "the mean energy of the most changed O within 4 Å at charge +2, in eV", "methods_and_checks": ["Plane-wave PAW DFT in VASP 6.6.1, with the potentials In_d, Ga_d_GW, Zn, O and H, at 450 eV, in a periodic amorphous cell of about 72 metal atoms, made self-consistent at the one k-point (¼, ¼, ¼). Each run begins with a rough one in PBEsol, which in a charged cell gives a BRMIX warning, as it starts from neutral atoms. Every run is a single point at a structure that r²SCAN relaxed in our DFT code, in a cell that a learned potential had quenched. A defect's structure is a minimum from a search about one site. It needn't be the lowest there, nor its charge the stable one. The cell has one defect for about 100 O, and a uniform background cancels any charge. Its O are matched to the perfect film's by the least movement, which also names any vacant site, and a distance from the defect is from the nearest of that site and its H. The O K edge is the absorption of X-rays by one O's 1s electron, in the dipole approximation, as the mean of three polarisations. The cell is made self-consistent, without spin, with a whole 1s electron or half of one taken from that O and from the cell, in the meta-GGA r²SCAN or LAK. With that density held, the empty levels are found at four special k-points. A line's energy is its level, plus the cost in total energy of the whole hole in the same functional, plus one constant for each method, which puts crystalline ZnO's highest peak at 537.6 eV, the median of seven published spectra, which span 1.1 eV. Lines are Gaussians, 1 eV wide at half height, and there are no vibrations or excitations of a second electron. Everything is for 528 to 548 eV. The edge is where the cross-section first reaches 0.25 Mb, the mean energy is weighted by it, and a peak is a maximum that stands out by 3% of the highest. An initial-state shift is the depth of r²SCAN's 1s level with no hole, less the mean in the perfect cell. For that, the levels of the half of the atoms that lie furthest from the defect are aligned with the perfect cell's. The O is the hydroxyl's, or at a vacancy the one within 4 Å whose level the vacancy changes most, up or down. It's compared with the O at the same site of the perfect film. A film's spectrum would be the mean over all its O. The initial-state shifts aren't corrected for the charged defect's periodic images or background. In, Ga and Zn count as bonded to O within 2.65, 2.35 and 2.5 Å, and to H within 2.45, 2.2 and 2.25, and H to O within 1.3. At three sites in r²SCAN with a whole hole, a 3×3×3 mesh in place of the four k-points changed the cross-section by 1% on average, and moved the edge and peaks by at most 0.1 eV, though a faint peak can come or go. No larger cell was tried, and no second code has repeated a spectrum. Six measured peaks of crystalline β-Ga₂O₃, In₂O₃ and Mg(OH)₂ were compared with our nearest ones. On the scale that we had fixed beforehand, from the highest peaks of ZnO and MgO, r²SCAN's with a whole hole were 1.0 eV off on average, or 30% of the peaks' spacing, which misses our bar of 15%. That matched different peaks of MgO, so after seeing the spectra we set the scale here on ZnO alone. On it the miss is 0.5 eV (15%) with a whole hole in either functional, which is no fresh test. Half a hole does as well on the oxides, but gives no separate first peak in the hydroxide. The heights weren't checked, and we found no measured spectrum of a film like these or of a defect."], "members": [{"member": "cell 1, site 101, O 106 (Ga2Zn)", "r²SCAN, whole hole": 538.91, "r²SCAN, half a hole": 539.34, "LAK, whole hole": 538.89}, {"member": "cell 1, site 114, O 159 (Ga3)", "note": "Its form leaves a lasting rearrangement of the film.", "r²SCAN, whole hole": 539.0, "r²SCAN, half a hole": 539.45, "LAK, whole hole": 538.95}, {"note": "Its form leaves a lasting rearrangement of the film.", "r²SCAN, whole hole": 538.85, "r²SCAN, half a hole": 539.27, "LAK, whole hole": 538.79}, {"member": "cell 1, site 96, O 118 (Ga2Zn)", "note": "Its form leaves a lasting rearrangement of the film.", "r²SCAN, whole hole": 538.51, "r²SCAN, half a hole": 538.84, "LAK, whole hole": 538.44}, {"member": "cell 2, site 126, O 101 (GaZn3)", "note": "Its form leaves a lasting rearrangement of the film.", "r²SCAN, whole hole": 538.48, "r²SCAN, half a hole": 538.85, "LAK, whole hole": 538.43}, {"member": "cell 2, site 149, O 102 (Ga2Zn2)", "note": "Its form leaves a lasting rearrangement of the film.", "r²SCAN, whole hole": 538.88, "r²SCAN, half a hole": 539.36, "LAK, whole hole": 538.87}, {"member": "cell 2, site 156, O 152 (Ga3)", "r²SCAN, whole hole": 538.8, "r²SCAN, half a hole": 539.19, "LAK, whole hole": 538.74}, {"member": "cell 2, site 87, O 166 (Ga2Zn)", "r²SCAN, whole hole": 538.86, "r²SCAN, half a hole": 539.26, "LAK, whole hole": 538.82}, {"member": "cell 3, site 101, O 95 (Ga2)", "note": "Its form leaves a lasting rearrangement of the film.", "r²SCAN, whole hole": 538.56, "r²SCAN, half a hole": 538.94, "LAK, whole hole": 538.51}, {"member": "cell 3, site 103, O 160 (Ga3Zn)", "r²SCAN, whole hole": 538.82, "r²SCAN, half a hole": 539.31, "LAK, whole hole": 538.79}, {"member": "cell 3, site 167, O 99 (Ga3)", "note": "Its form leaves a lasting rearrangement of the film.", "r²SCAN, whole hole": 538.74, "r²SCAN, half a hole": 539.08, "LAK, whole hole": 538.71}, {"member": "cell 3, site 93, O 104 (Ga2Zn2)", "r²SCAN, whole hole": 538.77, "r²SCAN, half a hole": 539.27, "LAK, whole hole": 538.75}, {"member": "cell 4, site 103, O 138 (Ga2Zn)", "r²SCAN, whole hole": 538.47, "r²SCAN, half a hole": 538.72, "LAK, whole hole": 538.41}, {"member": "cell 4, site 104, O 84 (Ga3)", "note": "Its form lies over another that a wider search found at its site.", "r²SCAN, whole hole": 538.88, "r²SCAN, half a hole": 539.31, "LAK, whole hole": 538.83}, {"member": "cell 4, site 160, O 157 (Ga2Zn)", "r²SCAN, whole hole": 538.94, "r²SCAN, half a hole": 539.49, "LAK, whole hole": 538.86}, {"note": "Its form leaves a lasting rearrangement of the film."}, {"member": "cell 5, site 118, O 96 (Ga3)", "r²SCAN, whole hole": 538.76, "r²SCAN, half a hole": 539.12, "LAK, whole hole": 538.71}, {"member": "cell 5, site 133, O 98 (GaZn3)", "note": "Its form leaves a lasting rearrangement of the film.", "r²SCAN, whole hole": 538.47, "r²SCAN, half a hole": 538.71, "LAK, whole hole": 538.38}, {"member": "cell 5, site 152, O 89 (Ga2Zn)", "note": "Its form leaves a lasting rearrangement of the film.", "r²SCAN, whole hole": 538.42, "r²SCAN, half a hole": 538.84, "LAK, whole hole": 538.34}, {"member": "cell 5, site 164, O 144 (Ga3)", "note": "Its form leaves a lasting rearrangement of the film.", "r²SCAN, whole hole": 539.01, "r²SCAN, half a hole": 539.46, "LAK, whole hole": 539.0}, {"member": "cell 6, site 108, O 166 (GaZn3)", "r²SCAN, whole hole": 538.41, "r²SCAN, half a hole": 538.83, "LAK, whole hole": 538.33}, {"member": "cell 6, site 112, O 126 (Ga2Zn)", "r²SCAN, whole hole": 538.79, "r²SCAN, half a hole": 539.2, "LAK, whole hole": 538.7}, {"member": "cell 6, site 79, O 128 (Ga3)", "note": "Its form leaves a lasting rearrangement of the film. Its form lies over another that a wider search found at its site.", "r²SCAN, whole hole": 538.37, "r²SCAN, half a hole": 538.72, "LAK, whole hole": 538.3}, {"member": "cell 6, site 79, from a later search, O 96 (Ga3)", "r²SCAN, whole hole": 538.64, "r²SCAN, half a hole": 539.01, "LAK, whole hole": 538.58}, {"member": "cell 6, site 94, O 100 (Ga2Zn)", "r²SCAN, whole hole": 538.81, "r²SCAN, half a hole": 539.24, "LAK, whole hole": 538.75}, {"member": "cell 7, site 112, O 87 (Ga2Zn)", "note": "Its form lies over another that a wider search found at its site.", "r²SCAN, whole hole": 538.44, "r²SCAN, half a hole": 538.91}, {"member": "cell 7, site 112, from a later search, O 122 (Ga2Zn)", "note": "Its form leaves a lasting rearrangement of the film.", "r²SCAN, whole hole": 538.82, "r²SCAN, half a hole": 539.28, "LAK, whole hole": 538.74}, {"member": "cell 7, site 136, O 160 (Ga3)", "r²SCAN, whole hole": 538.8, "r²SCAN, half a hole": 539.15, "LAK, whole hole": 538.74}, {"member": "cell 7, site 140, O 137 (Ga2Zn)", "r²SCAN, whole hole": 538.59, "r²SCAN, half a hole": 539.09, "LAK, whole hole": 538.51}, {"member": "cell 7, site 88, O 82 (Ga3Zn)", "note": "Its form leaves a lasting rearrangement of the film.", "r²SCAN, whole hole": 539.14, "r²SCAN, half a hole": 539.59, "LAK, whole hole": 539.12}, {"member": "cell 8, site 138, O 117 (GaZn2)", "note": "Its form leaves a lasting rearrangement of the film.", "r²SCAN, whole hole": 538.69, "r²SCAN, half a hole": 539.17, "LAK, whole hole": 538.6}, {"member": "cell 8, site 148, O 78 (Ga2Zn)", "r²SCAN, whole hole": 538.5, "r²SCAN, half a hole": 538.94, "LAK, whole hole": 538.44}, {"member": "cell 8, site 160, O 108 (Ga3Zn)", "r²SCAN, whole hole": 538.52, "r²SCAN, half a hole": 538.84, "LAK, whole hole": 538.47}, {"member": "cell 8, site 77, O 164 (Ga2Zn)", "r²SCAN, whole hole": 538.48, "r²SCAN, half a hole": 538.86, "LAK, whole hole": 538.4}]}, {"quantity": "the change from the perfect film in the edge of the most changed O within 4 Å at charge +2, in eV", "methods_and_checks": ["Plane-wave PAW DFT in VASP 6.6.1, with the potentials In_d, Ga_d_GW, Zn, O and H, at 450 eV, in a periodic amorphous cell of about 72 metal atoms, made self-consistent at the one k-point (¼, ¼, ¼). Each run begins with a rough one in PBEsol, which in a charged cell gives a BRMIX warning, as it starts from neutral atoms. Every run is a single point at a structure that r²SCAN relaxed in our DFT code, in a cell that a learned potential had quenched. A defect's structure is a minimum from a search about one site. It needn't be the lowest there, nor its charge the stable one. The cell has one defect for about 100 O, and a uniform background cancels any charge. Its O are matched to the perfect film's by the least movement, which also names any vacant site, and a distance from the defect is from the nearest of that site and its H. The O K edge is the absorption of X-rays by one O's 1s electron, in the dipole approximation, as the mean of three polarisations. The cell is made self-consistent, without spin, with a whole 1s electron or half of one taken from that O and from the cell, in the meta-GGA r²SCAN or LAK. With that density held, the empty levels are found at four special k-points. A line's energy is its level, plus the cost in total energy of the whole hole in the same functional, plus one constant for each method, which puts crystalline ZnO's highest peak at 537.6 eV, the median of seven published spectra, which span 1.1 eV. Lines are Gaussians, 1 eV wide at half height, and there are no vibrations or excitations of a second electron. Everything is for 528 to 548 eV. The edge is where the cross-section first reaches 0.25 Mb, the mean energy is weighted by it, and a peak is a maximum that stands out by 3% of the highest. An initial-state shift is the depth of r²SCAN's 1s level with no hole, less the mean in the perfect cell. For that, the levels of the half of the atoms that lie furthest from the defect are aligned with the perfect cell's. The O is the hydroxyl's, or at a vacancy the one within 4 Å whose level the vacancy changes most, up or down. It's compared with the O at the same site of the perfect film. A film's spectrum would be the mean over all its O. The initial-state shifts aren't corrected for the charged defect's periodic images or background. In, Ga and Zn count as bonded to O within 2.65, 2.35 and 2.5 Å, and to H within 2.45, 2.2 and 2.25, and H to O within 1.3. At three sites in r²SCAN with a whole hole, a 3×3×3 mesh in place of the four k-points changed the cross-section by 1% on average, and moved the edge and peaks by at most 0.1 eV, though a faint peak can come or go. No larger cell was tried, and no second code has repeated a spectrum. Six measured peaks of crystalline β-Ga₂O₃, In₂O₃ and Mg(OH)₂ were compared with our nearest ones. On the scale that we had fixed beforehand, from the highest peaks of ZnO and MgO, r²SCAN's with a whole hole were 1.0 eV off on average, or 30% of the peaks' spacing, which misses our bar of 15%. That matched different peaks of MgO, so after seeing the spectra we set the scale here on ZnO alone. On it the miss is 0.5 eV (15%) with a whole hole in either functional, which is no fresh test. Half a hole does as well on the oxides, but gives no separate first peak in the hydroxide. The heights weren't checked, and we found no measured spectrum of a film like these or of a defect."], "members": [{"member": "cell 1, site 101, O 106 (Ga2Zn)", "r²SCAN, whole hole": 0.07, "r²SCAN, half a hole": 0.1, "LAK, whole hole": -0.01}, {"member": "cell 1, site 114, O 159 (Ga3)", "note": "Its form leaves a lasting rearrangement of the film.", "r²SCAN, whole hole": -0.27, "r²SCAN, half a hole": -0.2, "LAK, whole hole": -0.33}, {"note": "Its form leaves a lasting rearrangement of the film.", "r²SCAN, whole hole": -0.23, "r²SCAN, half a hole": -0.2, "LAK, whole hole": -0.23}, {"member": "cell 1, site 96, O 118 (Ga2Zn)", "note": "Its form leaves a lasting rearrangement of the film.", "r²SCAN, whole hole": 0.04, "r²SCAN, half a hole": 0.04, "LAK, whole hole": 0.07}, {"member": "cell 2, site 126, O 101 (GaZn3)", "note": "Its form leaves a lasting rearrangement of the film.", "r²SCAN, whole hole": 0.38, "r²SCAN, half a hole": 0.42, "LAK, whole hole": 0.45}, {"member": "cell 2, site 149, O 102 (Ga2Zn2)", "note": "Its form leaves a lasting rearrangement of the film.", "r²SCAN, whole hole": 0.28, "r²SCAN, half a hole": 0.39, "LAK, whole hole": 0.2}, {"member": "cell 2, site 156, O 152 (Ga3)", "r²SCAN, whole hole": 0.46, "r²SCAN, half a hole": 0.41, "LAK, whole hole": 0.4}, {"member": "cell 2, site 87, O 166 (Ga2Zn)", "r²SCAN, whole hole": -0.51, "r²SCAN, half a hole": -0.56, "LAK, whole hole": -0.52}, {"member": "cell 3, site 101, O 95 (Ga2)", "note": "Its form leaves a lasting rearrangement of the film.", "r²SCAN, whole hole": -1.34, "r²SCAN, half a hole": -1.29, "LAK, whole hole": -1.39}, {"member": "cell 3, site 103, O 160 (Ga3Zn)", "r²SCAN, whole hole": -0.08, "r²SCAN, half a hole": -0.17, "LAK, whole hole": -0.18}, {"member": "cell 3, site 167, O 99 (Ga3)", "note": "Its form leaves a lasting rearrangement of the film.", "r²SCAN, whole hole": 0.45, "r²SCAN, half a hole": 0.37, "LAK, whole hole": 0.44}, {"member": "cell 3, site 93, O 104 (Ga2Zn2)", "r²SCAN, whole hole": 0.67, "r²SCAN, half a hole": 0.64, "LAK, whole hole": 0.66}, {"member": "cell 4, site 103, O 138 (Ga2Zn)", "r²SCAN, whole hole": 0.03, "r²SCAN, half a hole": 0.09, "LAK, whole hole": 0.0}, {"member": "cell 4, site 104, O 84 (Ga3)", "note": "Its form lies over another that a wider search found at its site.", "r²SCAN, whole hole": 0.34, "r²SCAN, half a hole": 0.37, "LAK, whole hole": 0.3}, {"member": "cell 4, site 160, O 157 (Ga2Zn)", "r²SCAN, whole hole": -0.14, "r²SCAN, half a hole": -0.2, "LAK, whole hole": -0.11}, {"note": "Its form leaves a lasting rearrangement of the film."}, {"member": "cell 5, site 118, O 96 (Ga3)", "r²SCAN, whole hole": 0.01, "r²SCAN, half a hole": -0.01, "LAK, whole hole": -0.03}, {"member": "cell 5, site 133, O 98 (GaZn3)", "note": "Its form leaves a lasting rearrangement of the film.", "r²SCAN, half a hole": -0.22, "LAK, whole hole": -0.26}, {"member": "cell 5, site 152, O 89 (Ga2Zn)", "note": "Its form leaves a lasting rearrangement of the film.", "r²SCAN, whole hole": 0.33, "r²SCAN, half a hole": 0.24, "LAK, whole hole": 0.31}, {"member": "cell 5, site 164, O 144 (Ga3)", "note": "Its form leaves a lasting rearrangement of the film.", "r²SCAN, whole hole": 0.51, "r²SCAN, half a hole": 0.57, "LAK, whole hole": 0.54}, {"member": "cell 6, site 108, O 166 (GaZn3)", "r²SCAN, whole hole": 0.07, "r²SCAN, half a hole": 0.03, "LAK, whole hole": 0.07}, {"member": "cell 6, site 112, O 126 (Ga2Zn)", "r²SCAN, whole hole": -0.11, "r²SCAN, half a hole": -0.15, "LAK, whole hole": -0.12}, {"member": "cell 6, site 79, O 128 (Ga3)", "note": "Its form leaves a lasting rearrangement of the film. Its form lies over another that a wider search found at its site.", "r²SCAN, whole hole": 0.08, "r²SCAN, half a hole": 0.08, "LAK, whole hole": 0.11}, {"member": "cell 6, site 79, from a later search, O 96 (Ga3)", "r²SCAN, whole hole": 0.66, "r²SCAN, half a hole": 0.71, "LAK, whole hole": 0.66}, {"member": "cell 6, site 94, O 100 (Ga2Zn)", "r²SCAN, whole hole": -0.03, "r²SCAN, half a hole": -0.01, "LAK, whole hole": 0.01}, {"member": "cell 7, site 112, O 87 (Ga2Zn)", "note": "Its form lies over another that a wider search found at its site.", "r²SCAN, half a hole": -0.33, "LAK, whole hole": -0.28}, {"member": "cell 7, site 112, from a later search, O 122 (Ga2Zn)", "note": "Its form leaves a lasting rearrangement of the film.", "r²SCAN, whole hole": 0.03, "r²SCAN, half a hole": 0.02, "LAK, whole hole": -0.02}, {"member": "cell 7, site 136, O 160 (Ga3)", "r²SCAN, whole hole": 0.33, "r²SCAN, half a hole": 0.34, "LAK, whole hole": 0.27}, {"member": "cell 7, site 140, O 137 (Ga2Zn)", "r²SCAN, whole hole": -0.19, "r²SCAN, half a hole": -0.14, "LAK, whole hole": -0.2}, {"member": "cell 7, site 88, O 82 (Ga3Zn)", "note": "Its form leaves a lasting rearrangement of the film.", "r²SCAN, whole hole": -0.51, "r²SCAN, half a hole": -0.45, "LAK, whole hole": -0.54}, {"member": "cell 8, site 138, O 117 (GaZn2)", "note": "Its form leaves a lasting rearrangement of the film.", "r²SCAN, whole hole": -0.63, "r²SCAN, half a hole": -0.47, "LAK, whole hole": -0.61}, {"member": "cell 8, site 148, O 78 (Ga2Zn)", "r²SCAN, half a hole": 0.32, "LAK, whole hole": 0.15}, {"member": "cell 8, site 160, O 108 (Ga3Zn)", "r²SCAN, whole hole": -0.91, "r²SCAN, half a hole": -0.92, "LAK, whole hole": -1.15}, {"member": "cell 8, site 77, O 164 (Ga2Zn)", "r²SCAN, whole hole": 0.4, "r²SCAN, half a hole": 0.32, "LAK, whole hole": 0.32}]}, {"quantity": "the change from the perfect film in the mean energy of the most changed O within 4 Å at charge +2, in eV", "methods_and_checks": ["Plane-wave PAW DFT in VASP 6.6.1, with the potentials In_d, Ga_d_GW, Zn, O and H, at 450 eV, in a periodic amorphous cell of about 72 metal atoms, made self-consistent at the one k-point (¼, ¼, ¼). Each run begins with a rough one in PBEsol, which in a charged cell gives a BRMIX warning, as it starts from neutral atoms. Every run is a single point at a structure that r²SCAN relaxed in our DFT code, in a cell that a learned potential had quenched. A defect's structure is a minimum from a search about one site. It needn't be the lowest there, nor its charge the stable one. The cell has one defect for about 100 O, and a uniform background cancels any charge. Its O are matched to the perfect film's by the least movement, which also names any vacant site, and a distance from the defect is from the nearest of that site and its H. The O K edge is the absorption of X-rays by one O's 1s electron, in the dipole approximation, as the mean of three polarisations. The cell is made self-consistent, without spin, with a whole 1s electron or half of one taken from that O and from the cell, in the meta-GGA r²SCAN or LAK. With that density held, the empty levels are found at four special k-points. A line's energy is its level, plus the cost in total energy of the whole hole in the same functional, plus one constant for each method, which puts crystalline ZnO's highest peak at 537.6 eV, the median of seven published spectra, which span 1.1 eV. Lines are Gaussians, 1 eV wide at half height, and there are no vibrations or excitations of a second electron. Everything is for 528 to 548 eV. The edge is where the cross-section first reaches 0.25 Mb, the mean energy is weighted by it, and a peak is a maximum that stands out by 3% of the highest. An initial-state shift is the depth of r²SCAN's 1s level with no hole, less the mean in the perfect cell. For that, the levels of the half of the atoms that lie furthest from the defect are aligned with the perfect cell's. The O is the hydroxyl's, or at a vacancy the one within 4 Å whose level the vacancy changes most, up or down. It's compared with the O at the same site of the perfect film. A film's spectrum would be the mean over all its O. The initial-state shifts aren't corrected for the charged defect's periodic images or background. In, Ga and Zn count as bonded to O within 2.65, 2.35 and 2.5 Å, and to H within 2.45, 2.2 and 2.25, and H to O within 1.3. At three sites in r²SCAN with a whole hole, a 3×3×3 mesh in place of the four k-points changed the cross-section by 1% on average, and moved the edge and peaks by at most 0.1 eV, though a faint peak can come or go. No larger cell was tried, and no second code has repeated a spectrum. Six measured peaks of crystalline β-Ga₂O₃, In₂O₃ and Mg(OH)₂ were compared with our nearest ones. On the scale that we had fixed beforehand, from the highest peaks of ZnO and MgO, r²SCAN's with a whole hole were 1.0 eV off on average, or 30% of the peaks' spacing, which misses our bar of 15%. That matched different peaks of MgO, so after seeing the spectra we set the scale here on ZnO alone. On it the miss is 0.5 eV (15%) with a whole hole in either functional, which is no fresh test. Half a hole does as well on the oxides, but gives no separate first peak in the hydroxide. The heights weren't checked, and we found no measured spectrum of a film like these or of a defect."], "members": [{"member": "cell 1, site 101, O 106 (Ga2Zn)", "r²SCAN, whole hole": -0.03, "r²SCAN, half a hole": 0.03, "LAK, whole hole": -0.06}, {"member": "cell 1, site 114, O 159 (Ga3)", "note": "Its form leaves a lasting rearrangement of the film.", "r²SCAN, whole hole": -0.12, "r²SCAN, half a hole": -0.19, "LAK, whole hole": -0.14}, {"note": "Its form leaves a lasting rearrangement of the film.", "r²SCAN, whole hole": 0.11, "r²SCAN, half a hole": 0.14, "LAK, whole hole": 0.1}, {"member": "cell 1, site 96, O 118 (Ga2Zn)", "note": "Its form leaves a lasting rearrangement of the film.", "r²SCAN, whole hole": -0.19, "r²SCAN, half a hole": -0.3, "LAK, whole hole": -0.17}, {"member": "cell 2, site 126, O 101 (GaZn3)", "note": "Its form leaves a lasting rearrangement of the film.", "r²SCAN, whole hole": -0.71, "r²SCAN, half a hole": -0.61, "LAK, whole hole": -0.64}, {"member": "cell 2, site 149, O 102 (Ga2Zn2)", "note": "Its form leaves a lasting rearrangement of the film.", "r²SCAN, whole hole": -0.19, "r²SCAN, half a hole": -0.16, "LAK, whole hole": -0.2}, {"member": "cell 2, site 156, O 152 (Ga3)", "r²SCAN, whole hole": -0.14, "r²SCAN, half a hole": -0.17, "LAK, whole hole": -0.17}, {"member": "cell 2, site 87, O 166 (Ga2Zn)", "r²SCAN, whole hole": -0.06, "r²SCAN, half a hole": -0.02, "LAK, whole hole": -0.06}, {"member": "cell 3, site 101, O 95 (Ga2)", "note": "Its form leaves a lasting rearrangement of the film.", "r²SCAN, whole hole": -0.38, "r²SCAN, half a hole": -0.52, "LAK, whole hole": -0.39}, {"member": "cell 3, site 103, O 160 (Ga3Zn)", "r²SCAN, whole hole": 0.12, "r²SCAN, half a hole": 0.06, "LAK, whole hole": 0.11}, {"member": "cell 3, site 167, O 99 (Ga3)", "note": "Its form leaves a lasting rearrangement of the film.", "r²SCAN, whole hole": -0.33, "r²SCAN, half a hole": -0.3, "LAK, whole hole": -0.31}, {"member": "cell 3, site 93, O 104 (Ga2Zn2)", "r²SCAN, whole hole": 0.12, "r²SCAN, half a hole": 0.18, "LAK, whole hole": 0.14}, {"member": "cell 4, site 103, O 138 (Ga2Zn)", "r²SCAN, whole hole": 0.26, "r²SCAN, half a hole": 0.15, "LAK, whole hole": 0.24}, {"member": "cell 4, site 104, O 84 (Ga3)", "note": "Its form lies over another that a wider search found at its site.", "r²SCAN, whole hole": -0.12, "r²SCAN, half a hole": -0.06, "LAK, whole hole": -0.16}, {"member": "cell 4, site 160, O 157 (Ga2Zn)", "r²SCAN, whole hole": 0.05, "r²SCAN, half a hole": 0.05, "LAK, whole hole": 0.03}, {"note": "Its form leaves a lasting rearrangement of the film.", "LAK, whole hole": -0.3}, {"member": "cell 5, site 118, O 96 (Ga3)", "r²SCAN, whole hole": 0.02, "r²SCAN, half a hole": -0.06, "LAK, whole hole": -0.01}, {"member": "cell 5, site 133, O 98 (GaZn3)", "note": "Its form leaves a lasting rearrangement of the film.", "r²SCAN, whole hole": -0.31, "r²SCAN, half a hole": -0.46, "LAK, whole hole": -0.3}, {"member": "cell 5, site 152, O 89 (Ga2Zn)", "note": "Its form leaves a lasting rearrangement of the film.", "r²SCAN, whole hole": -0.43, "r²SCAN, half a hole": -0.38, "LAK, whole hole": -0.47}, {"member": "cell 5, site 164, O 144 (Ga3)", "note": "Its form leaves a lasting rearrangement of the film.", "r²SCAN, whole hole": 0.08, "r²SCAN, half a hole": 0.08, "LAK, whole hole": 0.05}, {"member": "cell 6, site 108, O 166 (GaZn3)", "r²SCAN, whole hole": -0.52, "r²SCAN, half a hole": -0.46, "LAK, whole hole": -0.55}, {"member": "cell 6, site 112, O 126 (Ga2Zn)", "r²SCAN, whole hole": 0.02, "r²SCAN, half a hole": -0.01, "LAK, whole hole": -0.01}, {"member": "cell 6, site 79, O 128 (Ga3)", "note": "Its form leaves a lasting rearrangement of the film. Its form lies over another that a wider search found at its site.", "r²SCAN, whole hole": -0.96, "r²SCAN, half a hole": -0.98, "LAK, whole hole": -0.99}, {"member": "cell 6, site 79, from a later search, O 96 (Ga3)", "r²SCAN, whole hole": -0.68, "r²SCAN, half a hole": -0.69, "LAK, whole hole": -0.71}, {"member": "cell 6, site 94, O 100 (Ga2Zn)", "r²SCAN, whole hole": 0.2, "r²SCAN, half a hole": 0.22, "LAK, whole hole": 0.2}, {"member": "cell 7, site 112, O 87 (Ga2Zn)", "note": "Its form lies over another that a wider search found at its site.", "r²SCAN, whole hole": -0.36, "r²SCAN, half a hole": -0.37, "LAK, whole hole": -0.41}, {"member": "cell 7, site 112, from a later search, O 122 (Ga2Zn)", "note": "Its form leaves a lasting rearrangement of the film.", "r²SCAN, whole hole": -0.4, "r²SCAN, half a hole": -0.26, "LAK, whole hole": -0.42}, {"member": "cell 7, site 136, O 160 (Ga3)", "r²SCAN, whole hole": 0.07, "r²SCAN, half a hole": -0.09, "LAK, whole hole": 0.04}, {"member": "cell 7, site 140, O 137 (Ga2Zn)", "r²SCAN, whole hole": 0.03, "r²SCAN, half a hole": 0.06, "LAK, whole hole": 0.02}, {"member": "cell 7, site 88, O 82 (Ga3Zn)", "note": "Its form leaves a lasting rearrangement of the film.", "r²SCAN, whole hole": 0.59, "r²SCAN, half a hole": 0.53, "LAK, whole hole": 0.62}, {"member": "cell 8, site 138, O 117 (GaZn2)", "note": "Its form leaves a lasting rearrangement of the film.", "r²SCAN, whole hole": 0.23, "LAK, whole hole": 0.17}, {"member": "cell 8, site 148, O 78 (Ga2Zn)", "r²SCAN, whole hole": -0.18, "r²SCAN, half a hole": -0.18, "LAK, whole hole": -0.23}, {"member": "cell 8, site 160, O 108 (Ga3Zn)", "r²SCAN, whole hole": -0.55, "r²SCAN, half a hole": -0.75, "LAK, whole hole": -0.57}, {"member": "cell 8, site 77, O 164 (Ga2Zn)", "r²SCAN, whole hole": -0.02, "r²SCAN, half a hole": -0.01, "LAK, whole hole": -0.03}]}, {"quantity": "the edge of the most changed O within 4 Å at charge 0, in eV", "methods_and_checks": ["Plane-wave PAW DFT in VASP 6.6.1, with the potentials In_d, Ga_d_GW, Zn, O and H, at 450 eV, in a periodic amorphous cell of about 72 metal atoms, made self-consistent at the one k-point (¼, ¼, ¼). Each run begins with a rough one in PBEsol, which in a charged cell gives a BRMIX warning, as it starts from neutral atoms. Every run is a single point at a structure that r²SCAN relaxed in our DFT code, in a cell that a learned potential had quenched. A defect's structure is a minimum from a search about one site. It needn't be the lowest there, nor its charge the stable one. The cell has one defect for about 100 O, and a uniform background cancels any charge. Its O are matched to the perfect film's by the least movement, which also names any vacant site, and a distance from the defect is from the nearest of that site and its H. The O K edge is the absorption of X-rays by one O's 1s electron, in the dipole approximation, as the mean of three polarisations. The cell is made self-consistent, without spin, with a whole 1s electron or half of one taken from that O and from the cell, in the meta-GGA r²SCAN or LAK. With that density held, the empty levels are found at four special k-points. A line's energy is its level, plus the cost in total energy of the whole hole in the same functional, plus one constant for each method, which puts crystalline ZnO's highest peak at 537.6 eV, the median of seven published spectra, which span 1.1 eV. Lines are Gaussians, 1 eV wide at half height, and there are no vibrations or excitations of a second electron. Everything is for 528 to 548 eV. The edge is where the cross-section first reaches 0.25 Mb, the mean energy is weighted by it, and a peak is a maximum that stands out by 3% of the highest. An initial-state shift is the depth of r²SCAN's 1s level with no hole, less the mean in the perfect cell. For that, the levels of the half of the atoms that lie furthest from the defect are aligned with the perfect cell's. The O is the hydroxyl's, or at a vacancy the one within 4 Å whose level the vacancy changes most, up or down. It's compared with the O at the same site of the perfect film. A film's spectrum would be the mean over all its O. In, Ga and Zn count as bonded to O within 2.65, 2.35 and 2.5 Å, and to H within 2.45, 2.2 and 2.25, and H to O within 1.3. At three sites in r²SCAN with a whole hole, a 3×3×3 mesh in place of the four k-points changed the cross-section by 1% on average, and moved the edge and peaks by at most 0.1 eV, though a faint peak can come or go. No larger cell was tried, and no second code has repeated a spectrum. Six measured peaks of crystalline β-Ga₂O₃, In₂O₃ and Mg(OH)₂ were compared with our nearest ones. On the scale that we had fixed beforehand, from the highest peaks of ZnO and MgO, r²SCAN's with a whole hole were 1.0 eV off on average, or 30% of the peaks' spacing, which misses our bar of 15%. That matched different peaks of MgO, so after seeing the spectra we set the scale here on ZnO alone. On it the miss is 0.5 eV (15%) with a whole hole in either functional, which is no fresh test. Half a hole does as well on the oxides, but gives no separate first peak in the hydroxide. The heights weren't checked, and we found no measured spectrum of a film like these or of a defect."], "members": [{"member": "cell 1, site 101, O 142 (Ga2Zn)", "r²SCAN, whole hole": 531.61, "r²SCAN, half a hole": 531.47, "LAK, whole hole": 531.53}, {"member": "cell 1, site 114, O 133 (Ga3)", "r²SCAN, whole hole": 533.01, "r²SCAN, half a hole": 533.08, "LAK, whole hole": 533.0}, {"member": "cell 1, site 127, O 125 (GaZn2)", "r²SCAN, whole hole": 531.79, "r²SCAN, half a hole": 531.69, "LAK, whole hole": 531.67}, {"member": "cell 1, site 96, O 93 (Ga2Zn)", "r²SCAN, whole hole": 532.31, "r²SCAN, half a hole": 532.39, "LAK, whole hole": 532.22}, {"member": "cell 2, site 126, O 127 (Zn3)", "r²SCAN, whole hole": 531.36, "r²SCAN, half a hole": 531.16, "LAK, whole hole": 531.24}, {"member": "cell 2, site 149, O 85 (Ga2Zn)", "note": "Its form leaves a lasting rearrangement of the film.", "r²SCAN, whole hole": 531.98, "r²SCAN, half a hole": 531.91, "LAK, whole hole": 531.89}, {"member": "cell 2, site 156, O 100 (Ga3)", "r²SCAN, whole hole": 532.45, "r²SCAN, half a hole": 532.48, "LAK, whole hole": 532.44}, {"member": "cell 2, site 87, O 82 (GaZn3)", "note": "Its form leaves a lasting rearrangement of the film.", "r²SCAN, whole hole": 531.93, "r²SCAN, half a hole": 531.92, "LAK, whole hole": 531.8}, {"member": "cell 3, site 101, O 73 (Ga3)", "note": "Its form leaves a lasting rearrangement of the film.", "r²SCAN, whole hole": 532.84, "r²SCAN, half a hole": 533.01, "LAK, whole hole": 532.8}, {"member": "cell 3, site 103, O 102 (Ga2Zn2)", "r²SCAN, whole hole": 532.44, "r²SCAN, half a hole": 532.27, "LAK, whole hole": 532.37}, {"member": "cell 3, site 167, O 127 (Ga3)", "r²SCAN, whole hole": 531.91, "r²SCAN, half a hole": 531.7, "LAK, whole hole": 531.87}, {"member": "cell 3, site 93, O 90 (Ga3)", "r²SCAN, whole hole": 532.39, "r²SCAN, half a hole": 532.46, "LAK, whole hole": 532.35}, {"member": "cell 4, site 103, O 160 (Ga2Zn)", "r²SCAN, whole hole": 532.64, "r²SCAN, half a hole": 532.62, "LAK, whole hole": 532.5}, {"member": "cell 4, site 104, O 99 (Ga3)", "r²SCAN, whole hole": 532.98, "r²SCAN, half a hole": 532.92, "LAK, whole hole": 532.96}, {"member": "cell 4, site 160, O 79 (GaZn2)", "note": "Its form leaves a lasting rearrangement of the film.", "r²SCAN, whole hole": 532.12, "r²SCAN, half a hole": 532.14, "LAK, whole hole": 532.0}, {"r²SCAN, whole hole": 532.86, "r²SCAN, half a hole": 532.82, "LAK, whole hole": 532.82}, {"member": "cell 5, site 118, O 96 (Ga2Zn)", "r²SCAN, whole hole": 531.55, "r²SCAN, half a hole": 531.84, "LAK, whole hole": 531.49}, {"member": "cell 5, site 133, O 98 (GaZn3)", "note": "Its form leaves a lasting rearrangement of the film.", "r²SCAN, whole hole": 532.49, "r²SCAN, half a hole": 532.43, "LAK, whole hole": 532.37}, {"member": "cell 5, site 152, O 144 (Ga3)", "r²SCAN, whole hole": 531.68, "r²SCAN, half a hole": 531.47, "LAK, whole hole": 531.65}, {"member": "cell 5, site 164, O 127 (GaZn3)", "r²SCAN, whole hole": 532.04, "r²SCAN, half a hole": 531.91, "LAK, whole hole": 531.91}, {"member": "cell 6, site 108, O 138 (Ga3)", "r²SCAN, whole hole": 532.64, "r²SCAN, half a hole": 532.73, "LAK, whole hole": 532.55}, {"member": "cell 6, site 112, O 90 (Ga2Zn)", "note": "Its form leaves a lasting rearrangement of the film.", "r²SCAN, whole hole": 532.61, "r²SCAN, half a hole": 532.49, "LAK, whole hole": 532.53}, {"member": "cell 6, site 79, O 157 (Ga2Zn)", "r²SCAN, whole hole": 532.41, "r²SCAN, half a hole": 532.45, "LAK, whole hole": 532.37}, {"member": "cell 6, site 94, O 123 (Ga2Zn)", "r²SCAN, whole hole": 532.05, "r²SCAN, half a hole": 531.94, "LAK, whole hole": 531.96}, {"member": "cell 7, site 112, O 91 (Ga3)", "r²SCAN, whole hole": 532.71, "r²SCAN, half a hole": 532.72, "LAK, whole hole": 532.69}, {"member": "cell 7, site 136, O 109 (Ga2Zn)", "r²SCAN, whole hole": 532.68, "r²SCAN, half a hole": 532.74}, {"member": "cell 7, site 140, O 76 (Ga3)", "note": "Its form leaves a lasting rearrangement of the film.", "r²SCAN, whole hole": 532.43, "r²SCAN, half a hole": 532.57, "LAK, whole hole": 532.37}, {"member": "cell 7, site 88, O 89 (Ga2Zn2)", "note": "Its form leaves a lasting rearrangement of the film.", "r²SCAN, whole hole": 532.83, "r²SCAN, half a hole": 532.77, "LAK, whole hole": 532.72}, {"member": "cell 8, site 138, O 143 (Ga2Zn)", "r²SCAN, whole hole": 532.37, "r²SCAN, half a hole": 532.28, "LAK, whole hole": 532.32}, {"member": "cell 8, site 148, O 94 (Ga3)", "r²SCAN, whole hole": 533.18, "r²SCAN, half a hole": 533.13, "LAK, whole hole": 533.14}, {"member": "cell 8, site 160, O 108 (Ga3)", "r²SCAN, whole hole": 532.48, "r²SCAN, half a hole": 532.29, "LAK, whole hole": 532.42}, {"member": "cell 8, site 77, O 164 (Ga2Zn)", "r²SCAN, whole hole": 532.05, "r²SCAN, half a hole": 532.06, "LAK, whole hole": 531.92}]}, {"quantity": "the mean energy of the most changed O within 4 Å at charge 0, in eV", "methods_and_checks": ["Plane-wave PAW DFT in VASP 6.6.1, with the potentials In_d, Ga_d_GW, Zn, O and H, at 450 eV, in a periodic amorphous cell of about 72 metal atoms, made self-consistent at the one k-point (¼, ¼, ¼). Each run begins with a rough one in PBEsol, which in a charged cell gives a BRMIX warning, as it starts from neutral atoms. Every run is a single point at a structure that r²SCAN relaxed in our DFT code, in a cell that a learned potential had quenched. A defect's structure is a minimum from a search about one site. It needn't be the lowest there, nor its charge the stable one. The cell has one defect for about 100 O, and a uniform background cancels any charge. Its O are matched to the perfect film's by the least movement, which also names any vacant site, and a distance from the defect is from the nearest of that site and its H. The O K edge is the absorption of X-rays by one O's 1s electron, in the dipole approximation, as the mean of three polarisations. The cell is made self-consistent, without spin, with a whole 1s electron or half of one taken from that O and from the cell, in the meta-GGA r²SCAN or LAK. With that density held, the empty levels are found at four special k-points. A line's energy is its level, plus the cost in total energy of the whole hole in the same functional, plus one constant for each method, which puts crystalline ZnO's highest peak at 537.6 eV, the median of seven published spectra, which span 1.1 eV. Lines are Gaussians, 1 eV wide at half height, and there are no vibrations or excitations of a second electron. Everything is for 528 to 548 eV. The edge is where the cross-section first reaches 0.25 Mb, the mean energy is weighted by it, and a peak is a maximum that stands out by 3% of the highest. An initial-state shift is the depth of r²SCAN's 1s level with no hole, less the mean in the perfect cell. For that, the levels of the half of the atoms that lie furthest from the defect are aligned with the perfect cell's. The O is the hydroxyl's, or at a vacancy the one within 4 Å whose level the vacancy changes most, up or down. It's compared with the O at the same site of the perfect film. A film's spectrum would be the mean over all its O. In, Ga and Zn count as bonded to O within 2.65, 2.35 and 2.5 Å, and to H within 2.45, 2.2 and 2.25, and H to O within 1.3. At three sites in r²SCAN with a whole hole, a 3×3×3 mesh in place of the four k-points changed the cross-section by 1% on average, and moved the edge and peaks by at most 0.1 eV, though a faint peak can come or go. No larger cell was tried, and no second code has repeated a spectrum. Six measured peaks of crystalline β-Ga₂O₃, In₂O₃ and Mg(OH)₂ were compared with our nearest ones. On the scale that we had fixed beforehand, from the highest peaks of ZnO and MgO, r²SCAN's with a whole hole were 1.0 eV off on average, or 30% of the peaks' spacing, which misses our bar of 15%. That matched different peaks of MgO, so after seeing the spectra we set the scale here on ZnO alone. On it the miss is 0.5 eV (15%) with a whole hole in either functional, which is no fresh test. Half a hole does as well on the oxides, but gives no separate first peak in the hydroxide. The heights weren't checked, and we found no measured spectrum of a film like these or of a defect."], "members": [{"member": "cell 1, site 101, O 142 (Ga2Zn)", "r²SCAN, whole hole": 538.82, "r²SCAN, half a hole": 539.1, "LAK, whole hole": 538.8}, {"member": "cell 1, site 114, O 133 (Ga3)", "r²SCAN, whole hole": 538.86, "r²SCAN, half a hole": 539.34, "LAK, whole hole": 538.84}, {"member": "cell 1, site 127, O 125 (GaZn2)", "r²SCAN, whole hole": 538.81, "r²SCAN, half a hole": 539.08, "LAK, whole hole": 538.76}, {"member": "cell 1, site 96, O 93 (Ga2Zn)", "r²SCAN, whole hole": 538.88, "r²SCAN, half a hole": 539.32, "LAK, whole hole": 538.85}, {"member": "cell 2, site 126, O 127 (Zn3)", "r²SCAN, whole hole": 538.82, "r²SCAN, half a hole": 538.95, "LAK, whole hole": 538.74}, {"member": "cell 2, site 149, O 85 (Ga2Zn)", "note": "Its form leaves a lasting rearrangement of the film.", "r²SCAN, whole hole": 538.81, "r²SCAN, half a hole": 539.11, "LAK, whole hole": 538.75}, {"member": "cell 2, site 156, O 100 (Ga3)", "r²SCAN, whole hole": 538.73, "r²SCAN, half a hole": 539.15, "LAK, whole hole": 538.73}, {"member": "cell 2, site 87, O 82 (GaZn3)", "note": "Its form leaves a lasting rearrangement of the film.", "r²SCAN, whole hole": 538.28, "r²SCAN, half a hole": 538.56, "LAK, whole hole": 538.21}, {"member": "cell 3, site 101, O 73 (Ga3)", "note": "Its form leaves a lasting rearrangement of the film.", "r²SCAN, whole hole": 538.77, "r²SCAN, half a hole": 539.23, "LAK, whole hole": 538.74}, {"member": "cell 3, site 103, O 102 (Ga2Zn2)", "r²SCAN, half a hole": 538.92, "LAK, whole hole": 538.56}, {"member": "cell 3, site 167, O 127 (Ga3)", "r²SCAN, whole hole": 539.09, "r²SCAN, half a hole": 539.42, "LAK, whole hole": 539.09}, {"member": "cell 3, site 93, O 90 (Ga3)", "r²SCAN, whole hole": 538.68, "r²SCAN, half a hole": 539.11, "LAK, whole hole": 538.67}, {"member": "cell 4, site 103, O 160 (Ga2Zn)", "r²SCAN, whole hole": 538.83, "r²SCAN, half a hole": 539.28, "LAK, whole hole": 538.77}, {"member": "cell 4, site 104, O 99 (Ga3)", "r²SCAN, whole hole": 539.26, "r²SCAN, half a hole": 539.72, "LAK, whole hole": 539.26}, {"member": "cell 4, site 160, O 79 (GaZn2)", "note": "Its form leaves a lasting rearrangement of the film.", "r²SCAN, whole hole": 538.53, "r²SCAN, half a hole": 538.85, "LAK, whole hole": 538.47}, {"r²SCAN, whole hole": 538.41, "r²SCAN, half a hole": 538.85, "LAK, whole hole": 538.4}, {"member": "cell 5, site 118, O 96 (Ga2Zn)", "r²SCAN, whole hole": 538.92, "r²SCAN, half a hole": 539.25, "LAK, whole hole": 538.88}, {"member": "cell 5, site 133, O 98 (GaZn3)", "note": "Its form leaves a lasting rearrangement of the film.", "r²SCAN, whole hole": 538.42, "r²SCAN, half a hole": 538.68, "LAK, whole hole": 538.34}, {"member": "cell 5, site 152, O 144 (Ga3)", "r²SCAN, whole hole": 538.97, "r²SCAN, half a hole": 539.28, "LAK, whole hole": 538.98}, {"member": "cell 5, site 164, O 127 (GaZn3)", "r²SCAN, whole hole": 538.69, "r²SCAN, half a hole": 538.85}, {"member": "cell 6, site 108, O 138 (Ga3)", "r²SCAN, whole hole": 538.6, "r²SCAN, half a hole": 539.03, "LAK, whole hole": 538.55}, {"member": "cell 6, site 112, O 90 (Ga2Zn)", "note": "Its form leaves a lasting rearrangement of the film.", "r²SCAN, whole hole": 538.9, "r²SCAN, half a hole": 539.26, "LAK, whole hole": 538.88}, {"member": "cell 6, site 79, O 157 (Ga2Zn)", "r²SCAN, whole hole": 538.92, "r²SCAN, half a hole": 539.34, "LAK, whole hole": 538.9}, {"member": "cell 6, site 94, O 123 (Ga2Zn)", "r²SCAN, whole hole": 538.69, "r²SCAN, half a hole": 539.02, "LAK, whole hole": 538.61}, {"member": "cell 7, site 112, O 91 (Ga3)", "r²SCAN, whole hole": 538.84, "r²SCAN, half a hole": 539.27, "LAK, whole hole": 538.83}, {"member": "cell 7, site 136, O 109 (Ga2Zn)", "r²SCAN, whole hole": 538.89, "r²SCAN, half a hole": 539.36, "LAK, whole hole": 538.85}, {"member": "cell 7, site 140, O 76 (Ga3)", "note": "Its form leaves a lasting rearrangement of the film.", "r²SCAN, whole hole": 538.37, "r²SCAN, half a hole": 538.75, "LAK, whole hole": 538.33}, {"member": "cell 7, site 88, O 89 (Ga2Zn2)", "note": "Its form leaves a lasting rearrangement of the film.", "r²SCAN, whole hole": 538.92, "r²SCAN, half a hole": 539.29, "LAK, whole hole": 538.86}, {"member": "cell 8, site 138, O 143 (Ga2Zn)", "r²SCAN, whole hole": 538.57, "r²SCAN, half a hole": 538.87, "LAK, whole hole": 538.51}, {"member": "cell 8, site 148, O 94 (Ga3)", "r²SCAN, whole hole": 538.57, "r²SCAN, half a hole": 539.03, "LAK, whole hole": 538.57}, {"member": "cell 8, site 160, O 108 (Ga3)", "r²SCAN, whole hole": 538.99, "r²SCAN, half a hole": 539.37, "LAK, whole hole": 538.96}, {"member": "cell 8, site 77, O 164 (Ga2Zn)", "r²SCAN, whole hole": 538.44, "r²SCAN, half a hole": 538.64, "LAK, whole hole": 538.34}]}, {"quantity": "the change from the perfect film in the edge of the most changed O within 4 Å at charge 0, in eV", "methods_and_checks": ["Plane-wave PAW DFT in VASP 6.6.1, with the potentials In_d, Ga_d_GW, Zn, O and H, at 450 eV, in a periodic amorphous cell of about 72 metal atoms, made self-consistent at the one k-point (¼, ¼, ¼). Each run begins with a rough one in PBEsol, which in a charged cell gives a BRMIX warning, as it starts from neutral atoms. Every run is a single point at a structure that r²SCAN relaxed in our DFT code, in a cell that a learned potential had quenched. A defect's structure is a minimum from a search about one site. It needn't be the lowest there, nor its charge the stable one. The cell has one defect for about 100 O, and a uniform background cancels any charge. Its O are matched to the perfect film's by the least movement, which also names any vacant site, and a distance from the defect is from the nearest of that site and its H. The O K edge is the absorption of X-rays by one O's 1s electron, in the dipole approximation, as the mean of three polarisations. The cell is made self-consistent, without spin, with a whole 1s electron or half of one taken from that O and from the cell, in the meta-GGA r²SCAN or LAK. With that density held, the empty levels are found at four special k-points. A line's energy is its level, plus the cost in total energy of the whole hole in the same functional, plus one constant for each method, which puts crystalline ZnO's highest peak at 537.6 eV, the median of seven published spectra, which span 1.1 eV. Lines are Gaussians, 1 eV wide at half height, and there are no vibrations or excitations of a second electron. Everything is for 528 to 548 eV. The edge is where the cross-section first reaches 0.25 Mb, the mean energy is weighted by it, and a peak is a maximum that stands out by 3% of the highest. An initial-state shift is the depth of r²SCAN's 1s level with no hole, less the mean in the perfect cell. For that, the levels of the half of the atoms that lie furthest from the defect are aligned with the perfect cell's. The O is the hydroxyl's, or at a vacancy the one within 4 Å whose level the vacancy changes most, up or down. It's compared with the O at the same site of the perfect film. A film's spectrum would be the mean over all its O. In, Ga and Zn count as bonded to O within 2.65, 2.35 and 2.5 Å, and to H within 2.45, 2.2 and 2.25, and H to O within 1.3. At three sites in r²SCAN with a whole hole, a 3×3×3 mesh in place of the four k-points changed the cross-section by 1% on average, and moved the edge and peaks by at most 0.1 eV, though a faint peak can come or go. No larger cell was tried, and no second code has repeated a spectrum. Six measured peaks of crystalline β-Ga₂O₃, In₂O₃ and Mg(OH)₂ were compared with our nearest ones. On the scale that we had fixed beforehand, from the highest peaks of ZnO and MgO, r²SCAN's with a whole hole were 1.0 eV off on average, or 30% of the peaks' spacing, which misses our bar of 15%. That matched different peaks of MgO, so after seeing the spectra we set the scale here on ZnO alone. On it the miss is 0.5 eV (15%) with a whole hole in either functional, which is no fresh test. Half a hole does as well on the oxides, but gives no separate first peak in the hydroxide. The heights weren't checked, and we found no measured spectrum of a film like these or of a defect."], "members": [{"member": "cell 1, site 101, O 142 (Ga2Zn)", "r²SCAN, whole hole": -1.07, "r²SCAN, half a hole": -1.28, "LAK, whole hole": -1.08}, {"member": "cell 1, site 114, O 133 (Ga3)", "r²SCAN, whole hole": -0.38, "r²SCAN, half a hole": -0.46}, {"member": "cell 1, site 127, O 125 (GaZn2)", "r²SCAN, whole hole": -0.12, "r²SCAN, half a hole": -0.32, "LAK, whole hole": -0.19}, {"member": "cell 1, site 96, O 93 (Ga2Zn)", "r²SCAN, whole hole": -0.42, "r²SCAN, half a hole": -0.42, "LAK, whole hole": -0.41}, {"member": "cell 2, site 126, O 127 (Zn3)", "r²SCAN, whole hole": -0.83, "r²SCAN, half a hole": -0.95, "LAK, whole hole": -0.79}, {"member": "cell 2, site 149, O 85 (Ga2Zn)", "note": "Its form leaves a lasting rearrangement of the film.", "r²SCAN, whole hole": -0.45, "r²SCAN, half a hole": -0.55, "LAK, whole hole": -0.43}, {"member": "cell 2, site 156, O 100 (Ga3)", "r²SCAN, whole hole": -0.3, "r²SCAN, half a hole": -0.28, "LAK, whole hole": -0.26}, {"member": "cell 2, site 87, O 82 (GaZn3)", "note": "Its form leaves a lasting rearrangement of the film.", "r²SCAN, whole hole": 0.05, "r²SCAN, half a hole": -0.26, "LAK, whole hole": 0.02}, {"member": "cell 3, site 101, O 73 (Ga3)", "note": "Its form leaves a lasting rearrangement of the film.", "r²SCAN, whole hole": -0.82, "r²SCAN, half a hole": -0.72, "LAK, whole hole": -0.84}, {"member": "cell 3, site 103, O 102 (Ga2Zn2)", "r²SCAN, whole hole": -0.38, "r²SCAN, half a hole": -0.57, "LAK, whole hole": -0.36}, {"member": "cell 3, site 167, O 127 (Ga3)", "r²SCAN, whole hole": -1.02, "r²SCAN, half a hole": -1.41, "LAK, whole hole": -1.01}, {"member": "cell 3, site 93, O 90 (Ga3)", "r²SCAN, whole hole": -0.63, "r²SCAN, half a hole": -0.5, "LAK, whole hole": -0.62}, {"member": "cell 4, site 103, O 160 (Ga2Zn)", "r²SCAN, whole hole": 0.5, "r²SCAN, half a hole": 0.44, "LAK, whole hole": 0.44}, {"member": "cell 4, site 104, O 99 (Ga3)", "r²SCAN, whole hole": -0.04, "r²SCAN, half a hole": -0.16, "LAK, whole hole": -0.03}, {"member": "cell 4, site 160, O 79 (GaZn2)", "note": "Its form leaves a lasting rearrangement of the film.", "r²SCAN, whole hole": 0.01, "r²SCAN, half a hole": -0.05, "LAK, whole hole": -0.01}, {"r²SCAN, whole hole": 0.01, "r²SCAN, half a hole": -0.1, "LAK, whole hole": 0.01}, {"member": "cell 5, site 118, O 96 (Ga2Zn)", "r²SCAN, whole hole": -0.79, "r²SCAN, half a hole": -0.59, "LAK, whole hole": -0.79}, {"member": "cell 5, site 133, O 98 (GaZn3)", "note": "Its form leaves a lasting rearrangement of the film.", "r²SCAN, whole hole": -0.08, "r²SCAN, half a hole": -0.16, "LAK, whole hole": -0.08}, {"member": "cell 5, site 152, O 144 (Ga3)", "r²SCAN, whole hole": -0.75, "r²SCAN, half a hole": -0.89, "LAK, whole hole": -0.68}, {"member": "cell 5, site 164, O 127 (GaZn3)", "r²SCAN, whole hole": -0.39, "r²SCAN, half a hole": -0.5, "LAK, whole hole": -0.4}, {"member": "cell 6, site 108, O 138 (Ga3)", "r²SCAN, whole hole": -0.6, "r²SCAN, half a hole": -0.6, "LAK, whole hole": -0.61}, {"member": "cell 6, site 112, O 90 (Ga2Zn)", "note": "Its form leaves a lasting rearrangement of the film.", "r²SCAN, whole hole": -0.42, "r²SCAN, half a hole": -0.56, "LAK, whole hole": -0.38}, {"member": "cell 6, site 79, O 157 (Ga2Zn)", "r²SCAN, whole hole": -0.43, "r²SCAN, half a hole": -0.38, "LAK, whole hole": -0.4}, {"member": "cell 6, site 94, O 123 (Ga2Zn)", "r²SCAN, whole hole": 0.14, "r²SCAN, half a hole": -0.04, "LAK, whole hole": 0.07}, {"member": "cell 7, site 112, O 91 (Ga3)", "r²SCAN, whole hole": -0.45, "r²SCAN, half a hole": -0.62, "LAK, whole hole": -0.45}, {"member": "cell 7, site 136, O 109 (Ga2Zn)", "r²SCAN, whole hole": 0.38, "r²SCAN, half a hole": 0.32, "LAK, whole hole": 0.37}, {"member": "cell 7, site 140, O 76 (Ga3)", "note": "Its form leaves a lasting rearrangement of the film.", "r²SCAN, whole hole": -0.73, "r²SCAN, half a hole": -0.76, "LAK, whole hole": -0.72}, {"member": "cell 7, site 88, O 89 (Ga2Zn2)", "note": "Its form leaves a lasting rearrangement of the film.", "r²SCAN, whole hole": 0.56, "r²SCAN, half a hole": 0.45, "LAK, whole hole": 0.54}, {"member": "cell 8, site 138, O 143 (Ga2Zn)", "r²SCAN, whole hole": -0.5, "r²SCAN, half a hole": -0.61, "LAK, whole hole": -0.46}, {"member": "cell 8, site 148, O 94 (Ga3)", "r²SCAN, whole hole": 0.27, "r²SCAN, half a hole": 0.18, "LAK, whole hole": 0.3}, {"member": "cell 8, site 160, O 108 (Ga3)", "r²SCAN, whole hole": -0.68, "r²SCAN, half a hole": -1.01, "LAK, whole hole": -0.68}, {"member": "cell 8, site 77, O 164 (Ga2Zn)", "r²SCAN, whole hole": -0.3}]}, {"quantity": "the change from the perfect film in the mean energy of the most changed O within 4 Å at charge 0, in eV", "methods_and_checks": ["Plane-wave PAW DFT in VASP 6.6.1, with the potentials In_d, Ga_d_GW, Zn, O and H, at 450 eV, in a periodic amorphous cell of about 72 metal atoms, made self-consistent at the one k-point (¼, ¼, ¼). Each run begins with a rough one in PBEsol, which in a charged cell gives a BRMIX warning, as it starts from neutral atoms. Every run is a single point at a structure that r²SCAN relaxed in our DFT code, in a cell that a learned potential had quenched. A defect's structure is a minimum from a search about one site. It needn't be the lowest there, nor its charge the stable one. The cell has one defect for about 100 O, and a uniform background cancels any charge. Its O are matched to the perfect film's by the least movement, which also names any vacant site, and a distance from the defect is from the nearest of that site and its H. The O K edge is the absorption of X-rays by one O's 1s electron, in the dipole approximation, as the mean of three polarisations. The cell is made self-consistent, without spin, with a whole 1s electron or half of one taken from that O and from the cell, in the meta-GGA r²SCAN or LAK. With that density held, the empty levels are found at four special k-points. A line's energy is its level, plus the cost in total energy of the whole hole in the same functional, plus one constant for each method, which puts crystalline ZnO's highest peak at 537.6 eV, the median of seven published spectra, which span 1.1 eV. Lines are Gaussians, 1 eV wide at half height, and there are no vibrations or excitations of a second electron. Everything is for 528 to 548 eV. The edge is where the cross-section first reaches 0.25 Mb, the mean energy is weighted by it, and a peak is a maximum that stands out by 3% of the highest. An initial-state shift is the depth of r²SCAN's 1s level with no hole, less the mean in the perfect cell. For that, the levels of the half of the atoms that lie furthest from the defect are aligned with the perfect cell's. The O is the hydroxyl's, or at a vacancy the one within 4 Å whose level the vacancy changes most, up or down. It's compared with the O at the same site of the perfect film. A film's spectrum would be the mean over all its O. In, Ga and Zn count as bonded to O within 2.65, 2.35 and 2.5 Å, and to H within 2.45, 2.2 and 2.25, and H to O within 1.3. At three sites in r²SCAN with a whole hole, a 3×3×3 mesh in place of the four k-points changed the cross-section by 1% on average, and moved the edge and peaks by at most 0.1 eV, though a faint peak can come or go. No larger cell was tried, and no second code has repeated a spectrum. Six measured peaks of crystalline β-Ga₂O₃, In₂O₃ and Mg(OH)₂ were compared with our nearest ones. On the scale that we had fixed beforehand, from the highest peaks of ZnO and MgO, r²SCAN's with a whole hole were 1.0 eV off on average, or 30% of the peaks' spacing, which misses our bar of 15%. That matched different peaks of MgO, so after seeing the spectra we set the scale here on ZnO alone. On it the miss is 0.5 eV (15%) with a whole hole in either functional, which is no fresh test. Half a hole does as well on the oxides, but gives no separate first peak in the hydroxide. The heights weren't checked, and we found no measured spectrum of a film like these or of a defect."], "members": [{"member": "cell 1, site 101, O 142 (Ga2Zn)", "r²SCAN, whole hole": 0.17, "r²SCAN, half a hole": 0.05, "LAK, whole hole": 0.17}, {"member": "cell 1, site 114, O 133 (Ga3)", "r²SCAN, whole hole": -0.07, "r²SCAN, half a hole": -0.11, "LAK, whole hole": -0.08}, {"member": "cell 1, site 127, O 125 (GaZn2)", "r²SCAN, whole hole": -0.01, "r²SCAN, half a hole": -0.14, "LAK, whole hole": -0.02}, {"member": "cell 1, site 96, O 93 (Ga2Zn)", "r²SCAN, whole hole": 0.33, "r²SCAN, half a hole": 0.3, "LAK, whole hole": 0.37}, {"member": "cell 2, site 126, O 127 (Zn3)", "r²SCAN, whole hole": -0.04, "r²SCAN, half a hole": -0.32, "LAK, whole hole": -0.07}, {"member": "cell 2, site 149, O 85 (Ga2Zn)", "note": "Its form leaves a lasting rearrangement of the film.", "r²SCAN, whole hole": 0.09, "r²SCAN, half a hole": -0.05, "LAK, whole hole": 0.08}, {"member": "cell 2, site 156, O 100 (Ga3)", "r²SCAN, whole hole": 0.09, "r²SCAN, half a hole": 0.12, "LAK, whole hole": 0.1}, {"member": "cell 2, site 87, O 82 (GaZn3)", "note": "Its form leaves a lasting rearrangement of the film.", "r²SCAN, whole hole": -0.24, "r²SCAN, half a hole": -0.36}, {"member": "cell 3, site 101, O 73 (Ga3)", "note": "Its form leaves a lasting rearrangement of the film.", "r²SCAN, whole hole": -0.07, "r²SCAN, half a hole": -0.17, "LAK, whole hole": -0.09}, {"member": "cell 3, site 103, O 102 (Ga2Zn2)", "r²SCAN, whole hole": 0.1, "r²SCAN, half a hole": 0.01, "LAK, whole hole": 0.09}, {"member": "cell 3, site 167, O 127 (Ga3)", "r²SCAN, whole hole": 0.12, "r²SCAN, half a hole": -0.03, "LAK, whole hole": 0.13}, {"member": "cell 3, site 93, O 90 (Ga3)", "r²SCAN, whole hole": 0.37, "r²SCAN, half a hole": 0.39, "LAK, whole hole": 0.38}, {"member": "cell 4, site 103, O 160 (Ga2Zn)", "r²SCAN, whole hole": 0.01, "r²SCAN, half a hole": 0.05, "LAK, whole hole": 0.01}, {"member": "cell 4, site 104, O 99 (Ga3)", "r²SCAN, half a hole": 0.24, "LAK, whole hole": 0.24}, {"member": "cell 4, site 160, O 79 (GaZn2)", "note": "Its form leaves a lasting rearrangement of the film.", "r²SCAN, whole hole": 0.03, "r²SCAN, half a hole": -0.03, "LAK, whole hole": 0.05}, {"r²SCAN, whole hole": -0.2, "r²SCAN, half a hole": -0.23, "LAK, whole hole": -0.2}, {"member": "cell 5, site 118, O 96 (Ga2Zn)", "r²SCAN, whole hole": 0.18, "r²SCAN, half a hole": 0.07, "LAK, whole hole": 0.17}, {"member": "cell 5, site 133, O 98 (GaZn3)", "note": "Its form leaves a lasting rearrangement of the film.", "r²SCAN, whole hole": -0.36, "r²SCAN, half a hole": -0.48, "LAK, whole hole": -0.34}, {"member": "cell 5, site 152, O 144 (Ga3)", "r²SCAN, whole hole": 0.03, "r²SCAN, half a hole": -0.1, "LAK, whole hole": 0.03}, {"member": "cell 5, site 164, O 127 (GaZn3)", "r²SCAN, whole hole": 0.0, "r²SCAN, half a hole": -0.19, "LAK, whole hole": -0.03}, {"member": "cell 6, site 108, O 138 (Ga3)", "r²SCAN, whole hole": 0.16, "r²SCAN, half a hole": 0.05, "LAK, whole hole": 0.15}, {"member": "cell 6, site 112, O 90 (Ga2Zn)", "note": "Its form leaves a lasting rearrangement of the film.", "r²SCAN, whole hole": 0.15, "r²SCAN, half a hole": 0.03, "LAK, whole hole": 0.17}, {"member": "cell 6, site 79, O 157 (Ga2Zn)", "r²SCAN, whole hole": 0.05, "r²SCAN, half a hole": -0.07, "LAK, whole hole": 0.06}, {"member": "cell 6, site 94, O 123 (Ga2Zn)", "r²SCAN, whole hole": 0.24, "r²SCAN, half a hole": 0.27, "LAK, whole hole": 0.21}, {"member": "cell 7, site 112, O 91 (Ga3)", "r²SCAN, whole hole": 0.05, "r²SCAN, half a hole": -0.06, "LAK, whole hole": 0.04}, {"member": "cell 7, site 136, O 109 (Ga2Zn)", "r²SCAN, whole hole": 0.09, "r²SCAN, half a hole": 0.12, "LAK, whole hole": 0.09}, {"member": "cell 7, site 140, O 76 (Ga3)", "note": "Its form leaves a lasting rearrangement of the film.", "r²SCAN, whole hole": -0.05, "r²SCAN, half a hole": -0.15, "LAK, whole hole": -0.04}, {"member": "cell 7, site 88, O 89 (Ga2Zn2)", "note": "Its form leaves a lasting rearrangement of the film.", "r²SCAN, whole hole": 0.05, "r²SCAN, half a hole": 0.07, "LAK, whole hole": 0.08}, {"member": "cell 8, site 138, O 143 (Ga2Zn)", "r²SCAN, whole hole": -0.06, "r²SCAN, half a hole": -0.16, "LAK, whole hole": -0.06}, {"member": "cell 8, site 148, O 94 (Ga3)", "r²SCAN, whole hole": -0.31, "r²SCAN, half a hole": -0.33, "LAK, whole hole": -0.31}, {"member": "cell 8, site 160, O 108 (Ga3)", "r²SCAN, whole hole": -0.07, "r²SCAN, half a hole": -0.22, "LAK, whole hole": -0.08}, {"member": "cell 8, site 77, O 164 (Ga2Zn)", "r²SCAN, whole hole": -0.06, "r²SCAN, half a hole": -0.23, "LAK, whole hole": -0.08}]}]}